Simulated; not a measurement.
{"subject": "Segregation of Ti in place of Si to the coincidence interface of C54 TiSi2(001) with Ru(0001)", "series": ["Guests in place of Si at the coincidence interface of C54 TiSi2(001) with Ru(0001), in which the guest changes", "Ti in place of Si at the interfaces of TiSi2 (C54), in which the other material or the faces that meet changes"], "method": "Plane-wave PAW r²SCAN, at a cutoff of 450 eV, with no spin–orbit coupling, zero-point energy or entropy. The periodic cell has 132 sites and one guest for every 0.79 nm² of the interface, 9.5 Å from its images. Its size is fixed, and its second interface, whose atoms are held, is 14.9 Å away across the TiSi2. The learned potential PET-MAD proposed forms at the interface from 35 starts. r²SCAN relaxed 4 of those forms, mostly the likeliest to be lowest. The perfect crystal, in a cell of 96 sites, was searched likewise. A guest beside a vacancy wasn't tried, and a large one may lie lower there. Nor was it tried on the sites of the Ru or inside that, where it may lie lower. Relaxations ran to 0.015 eV/Å, looser than the program's default, on 6 k-points with a Gaussian smearing of 0.25 eV. Each energy is a single point on 31 k-points, at a smearing of 0.15 eV, with a search for lower electronic states, extrapolated to no smearing. In those the program solves a few k-points and interpolates to the rest, which isn't its default, and the search's trials take a coarser mesh. The other cells' meshes are about as dense. The other methods are such single points on r²SCAN's lowest structures, scaled to their own volume of TiSi2: PBEsol (360 eV, lengths × 0.996) and RPBE (360 eV, lengths × 1.0114). Neighbours are an element's atoms up to 1.25 times as far as its nearest. A segregation energy is a form's energy less that of the guest's lowest form in the perfect crystal, so a negative one means that the interface binds it. Whether the guest would dissolve or precipitate isn't tested.", "known_errors": "In our tests on 6 cases at interfaces, twice the area moved the lowest segregation energy by 0.04 eV on average (8% of the mean size, and at most 0.11 eV), and the change in the work of separation by 0.07 eV on average (8% of the mean size, and at most 0.18 eV). Harder searches on other potentials found a form over 0.05 eV lower, in the bulk or at the interface, in none of 20 random cases, and on the faces in 4 of 20. None of those tests had a compound wire or SiO2. ", "lab_check": "Too few measurements could be compared to pass or fail our segregation energies at interfaces. Against the only one, a loosely measured enthalpy at Al's interface with Al₂O₃, r²SCAN bound the guest too weakly, by 57% of the measured size.", "clean_interface": {"method": "r²SCAN", "surface_cells_of_wire_and_partner": [1, 3], "angle_between_their_shortest_lattice_vectors_deg": 29.9, "wire_strain_percent": 0, "partner_principal_strains_percent": [2.0, 1.4], "wire_thickness_A": 14.9, "partner_thickness_A": 8.4, "wire_atoms_in_a_full_layer": 12, "wire_atoms_added_at_the_interface": 0, "wires_outer_layers": [{"atoms": 12, "spacing_from_the_partners_first_layer_A": 1.99}], "pairs_across_the_interface": {"Si-Ru": {"shortest_A": 2.45, "within_3.08_A": {"pairs_per_nm2": 30.5, "mean_A": 2.51}}, "Ti-Ru": {"shortest_A": 2.61, "within_3.67_A": {"pairs_per_nm2": 15.3, "mean_A": 2.63}}}, "work_of_separation_J_m2": 4.92, "work_of_parting_one_layer_within_the_wire_J_m2": 3.43, "found_by": "learned potentials' searches over translations and the number of the wire's formula units, with the lowest forms relaxed in r²SCAN. The orientation and termination were chosen, and the interface was kept sharp."}, "in_the_perfect_crystal": [{"form": "in place of Si", "r²SCAN": {"site_without_the_guest": {"neighbours": "5 Si at a mean 2.66 Å and 5 Ti at a mean 2.67 Å", "Voronoi_volume_A3": 13.9}, "guest_to_neighbours_A": {"Si": [2.6, 2.61, 2.71, 2.71, 2.74, 3.05, 3.05, 3.19, 3.19], "Ti": [2.62, 2.62, 2.77, 2.82, 2.83]}, "guest_Voronoi_volume_A3": 14.4, "largest_move_of_the_host_A": 0.1, "guest_Bader_charge_e": 1.01}}], "at_the_interface": [{"form": "in place of Si, 0.9 Å from the plane (the tightest site)", "such_places_per_nm2": 5.09, "r²SCAN": {"site_without_the_guest": {"neighbours": "3 Ru at a mean 2.51 Å, 4 Ti at a mean 2.72 Å and 5 Si at a mean 2.82 Å", "Voronoi_volume_A3": 13.6}, "guest_to_neighbours_A": {"Ru": [2.56, 2.65, 2.68], "Si": [2.59, 2.64, 2.71, 2.75, 2.91], "Ti": [2.67, 2.78, 2.79, 2.95]}, "guest_Voronoi_volume_A3": 14.1, "largest_move_of_the_host_A": 0.14, "guest_Bader_charge_e": 1.18, "segregation_energy_eV": -0.76}}, {"form": "in place of Si, 0.9 Å from the plane", "such_places_per_nm2": 5.09, "r²SCAN": {"site_without_the_guest": {"neighbours": "3 Ru at a mean 2.51 Å, 4 Ti at a mean 2.72 Å and 5 Si at a mean 2.82 Å", "Voronoi_volume_A3": 13.6}, "guest_to_neighbours_A": {"Ru": [2.53, 2.62, 2.7], "Si": [2.59, 2.67, 2.7, 2.74, 3.12, 3.14], "Ti": [2.68, 2.78, 2.85, 2.89]}, "guest_Voronoi_volume_A3": 14.2, "largest_move_of_the_host_A": 0.17, "guest_Bader_charge_e": 1.2, "segregation_energy_eV": -0.69}}, {"form": "in place of Si, 3.2 Å from the plane", "such_places_per_nm2": 5.09, "r²SCAN": {"site_without_the_guest": {"neighbours": "5 Ti at a mean 2.66 Å and 5 Si at a mean 2.68 Å", "Voronoi_volume_A3": 14.1}, "guest_to_neighbours_A": {"Si": [2.58, 2.62, 2.64, 2.74, 2.83, 3.0, 3.09], "Ti": [2.65, 2.71, 2.72, 2.78, 2.95]}, "guest_Voronoi_volume_A3": 14.7, "largest_move_of_the_host_A": 0.14, "guest_Bader_charge_e": 1.02, "segregation_energy_eV": -0.28}}, {"form": "in place of Si, 3.2 Å from the plane (the roomiest site)", "such_places_per_nm2": 5.09, "r²SCAN": {"site_without_the_guest": {"neighbours": "5 Si at a mean 2.69 Å and 5 Ti at a mean 2.66 Å", "Voronoi_volume_A3": 14.1}, "guest_to_neighbours_A": {"Si": [2.61, 2.66, 2.67, 2.71, 2.81, 3.0, 3.17, 3.22], "Ti": [2.62, 2.65, 2.73, 2.82, 2.9]}, "guest_Voronoi_volume_A3": 14.7, "largest_move_of_the_host_A": 0.14, "guest_Bader_charge_e": 0.98, "segregation_energy_eV": -0.23}}], "lowest_form": {"segregation_energy_eV": {"r²SCAN": -0.76, "PBEsol": -0.77, "RPBE": -0.7}, "agreement": "The methods agree on the sign. In r²SCAN, PBEsol and RPBE the interface binds the guest. They span 0.07 eV, or 9% of the largest."}, "cohesion": {"method": "The cell is parted between its two materials by 13 Å of vacuum, with a dipole correction, and relaxed. The change in the work of separation is the guest's energy on the faces less that in its lowest form at the interface (Rice and Wang's measure), so a positive one strengthens it and a negative one embrittles it. This is ideal brittle parting, with no plasticity, and it matters only as far as the guest gathers there. r²SCAN relaxed 5 of the potential's forms on the faces. The two materials stay joined at the cell's second interface.", "lab_check": "This sort missed its lab check, of the sign of a guest's effect on adhesion. With the guest in the lowest form that counted on either face, r²SCAN (in some cases r²SCAN+rVV10) had the right sign in 12 of 13 cases where it lowers a measured adhesion, and in 6 of 11 where it raises one (3 of 11 before we found values on oxides' faces unsound, and stopped counting them). With the guest kept on the wire's face those were 9 of 13 and 9 of 11. Most of the measurements are loose, and a bare face can be far more reactive than a real one.", "with_the_guest_on_the_face_of_the_wire": {"form": "in place of Si, in the outermost plane of the face of TiSi2", "r²SCAN": {"site_without_the_guest": {"neighbours": "4 Si at a mean 2.68 Å and 4 Ti at a mean 2.71 Å"}, "guest_to_neighbours_A": {"Si": [2.57, 2.59, 2.62, 2.7, 2.95], "Ti": [2.64, 2.75, 2.85, 3.03]}, "largest_move_of_the_host_A": 0.31, "guest_Bader_charge_e": 1.02, "change_in_work_function_eV": 0.07, "segregation_energy_eV": -1.55}, "change_in_work_of_separation_eV_per_guest": {"r²SCAN": -0.79, "PBEsol": -0.71, "RPBE": -0.75}}, "with_the_guest_on_the_face_of_the_other_material": {"form": "1.7 Å beyond the outermost plane of the face of Ru, with one Si site left empty on the other face", "r²SCAN": {"site_without_the_guest": {"neighbours": "3 Si at a mean 2.55 Å and 4 Ti at a mean 2.71 Å"}, "guest_to_neighbours_A": {"Ru": [2.37, 2.37, 2.37]}, "largest_move_of_the_host_A": 1.32, "guest_Bader_charge_e": 1.1, "change_in_work_function_eV": -0.92}}, "notes_on_the_results": {"doubts": ["The clean TiSi2 parts more easily within itself, so this isn't where the joint would break, and its own atoms may also gain by staying on the other face."]}}, "structure": {"about": "The lowest form at the interface, relaxed in r²SCAN, in Å, from the guest outwards. The interface is normal to z.", "cell": [[9.515, 0.0, 0.0], [4.715, 8.265, 0.0], [-1.969, -2.081, 23.231]], "atoms": "Ti 0.00 0.00 0.00; Ru -0.72 1.26 2.10; Si 0.28 1.30 -2.22; Si -2.26 1.34 0.15; Ru 1.66 -0.15 2.06; Ti 0.31 -1.47 -2.21; Ru -0.71 -1.50 2.10; Si 0.14 -2.71 0.08; Si 2.43 1.30 0.09; Ti -2.33 -1.52 -0.07; Ti 0.15 2.78 -0.09; Si -1.99 -0.07 -2.12; Ti 2.56 -1.45 -0.07; Si 2.62 -0.02 -2.14; Ru -3.08 -0.14 2.03; Ru 1.63 2.60 2.08; Ru 1.69 -2.89 1.99; Ti -2.11 2.68 -2.12; Ru 0.08 -0.15 4.18; Si -2.13 -2.87 -2.19; Ti 2.65 2.70 -2.15; Si 2.64 -2.86 -2.18; Si -0.92 -0.76 -4.31; Ru -3.12 2.62 2.09; Si -4.59 -0.10 0.09; Si -2.23 4.02 0.09; Ti 1.48 0.64 -4.33; Ru 4.03 1.23 1.97; Si 0.29 4.11 -2.19; Ru -3.08 -2.91 1.98; Si 2.56 3.99 0.08; Ru -0.68 -4.26 2.01; Si -0.88 2.03 -4.29; Ru 0.08 2.63 4.18; Ru -2.31 1.24 4.19; Ru -2.30 -1.52 4.15; Ru 2.46 1.24 4.17; Si 1.53 -2.09 -4.32; Ru 2.46 -1.52 4.16; Ru 0.10 -2.89 4.17; Ti -4.46 -1.42 -2.13; Ti -3.27 0.63 -4.27; Si -4.65 -2.82 0.07; Ti 4.89 2.69 -0.07; Si 4.99 1.27 -2.16; Ti -0.89 -3.49 -4.30; Si 1.43 3.37 -4.31; Si -3.24 -2.09 -4.30; Si 3.82 -0.77 -4.28; Ru -5.47 -1.53 2.07; Si 3.89 2.04 -4.29; Ru -4.68 -0.14 4.16; Ru -2.27 -4.28 4.16; Ru -0.71 1.24 6.24; Ru 1.68 -0.14 6.24; Ru -0.71 -1.53 6.26; Ti -0.92 0.64 -6.43; Si 1.43 -0.76 -6.44; Si -0.88 -2.10 -6.43; Si 5.04 4.11 -2.14; Ru 4.81 2.61 4.14; Ru -4.66 -2.89 4.17; Si 1.48 2.04 -6.44; Ru -3.09 -0.15 6.24; Ru 1.66 2.61 6.26; Ru 1.69 -2.90 6.23; Ru -5.45 -4.28 2.05; Si -3.33 -0.75 -6.42; Si -0.97 3.38 -6.43; Ru -3.12 2.61 6.26; Ti 1.48 -3.50 -6.43; Si -3.28 2.03 -6.41; Ti 3.83 0.64 -6.42; Ru -3.06 -2.90 6.23; Ru 4.05 1.24 6.23; Ru -0.69 -4.28 6.23; Ti -5.65 -3.50 -4.31; Ti -3.28 -3.49 -6.43; Si 3.79 3.37 -6.42; Si 6.18 3.37 -4.28; Ru 0.08 -0.15 8.33; Ru -5.46 -1.52 6.26; Si 0.31 -0.03 -8.56; Ru -2.29 1.25 8.37; Si -5.64 -2.09 -6.43; Ru 0.09 2.62 8.41; Ru 2.46 1.25 8.37; Ru -2.27 -1.52 8.41; Ru 0.11 -2.89 8.37; Ru 2.49 -1.52 8.41; Ti -2.10 -1.42 -8.55; Si -2.16 1.32 -8.56; Ti 0.26 2.71 -8.55; Si 0.24 -2.82 -8.56; Si 2.60 1.32 -8.56; Ti 2.66 -1.42 -8.55; Ru -7.04 -4.27 4.17; Ru -5.45 -4.27 6.24; Ru -4.68 -0.15 8.33; Si -4.45 -0.03 -8.55; Ru -2.28 -4.29 8.33; Si -2.09 4.11 -8.55; Si 2.67 4.10 -8.55; Ru -4.65 -2.89 8.37; Ru 4.84 2.62 8.41; Si -4.52 -2.82 -8.56; Ti 5.02 2.71 -8.55; Si -0.61 1.22 10.31; Si 1.73 -0.08 10.30; Ti -0.59 -1.51 10.48; Si -3.02 -0.08 10.30; Si 0.19 1.33 -10.67; Ti 0.25 -1.42 -10.71; Si 1.79 -2.91 10.31; Si -2.08 -0.04 -10.68; Ti 1.76 2.62 10.48; Si 2.67 -0.04 -10.69; Si -2.97 -2.91 10.31; Si -0.62 -4.21 10.30; Si 4.15 1.22 10.31; Ti -2.99 2.62 10.48; Si -2.17 -2.80 -10.67; Ti -2.15 2.72 -10.71; Si 2.59 -2.80 -10.67; Ti 2.61 2.71 -10.71; Si 0.27 4.10 -10.68; Ti -4.51 -1.42 -10.71; Ru -7.04 -4.29 8.33; Si 4.94 1.33 -10.67; Ti -5.35 -1.51 10.48; Si -5.38 -4.21 10.30; Si 5.03 4.09 -10.68"}, "run_times": ["relaxations with the learned potential PET-MAD, which propose the guest's sites, 3 runs (96 to 132 atoms): 91 to 223 s each on 16 vCPUs (AMD EPYC).", "r²SCAN relaxation, 17 runs (96 to 132 atoms): 79 to 1,377 s each on 8 vCPUs (AMD EPYC, Intel Xeon).", "r²SCAN single point, with a search for lower electronic states, in the DFT code, 2 runs (96 atoms): 330 to 445 s each on 8 vCPUs (AMD EPYC).", "PBEsol stresses of the perfect crystal, for its lattice, in the DFT code (6 atoms): 76 s on 16 vCPUs (AMD EPYC).", "PBEsol single point, with a search for lower electronic states, in the DFT code, 2 runs (96 atoms): 189 to 216 s each on 8 vCPUs (AMD EPYC, Intel Xeon).", "RPBE stresses of the perfect crystal, for its lattice, in the DFT code (6 atoms): 59 s on 16 vCPUs (AMD EPYC).", "RPBE single point, with a search for lower electronic states, in the DFT code, 2 runs (96 atoms): 179 to 192 s each on 8 vCPUs (AMD EPYC, Intel Xeon).", "r²SCAN single point, with a search for lower electronic states, in the DFT code, 5 runs (132 atoms): 508 to 880 s each on 16 vCPUs (AMD EPYC, Intel Xeon).", "PBEsol single point, with a search for lower electronic states, in the DFT code, 4 runs (132 atoms): 18 to 25 s each on one H200.", "RPBE single point, with a search for lower electronic states, in the DFT code, 3 runs (132 atoms): 17 to 22 s each on one H200.", "RPBE single point, with a search for lower electronic states, in the DFT code (132 atoms): 291 s on 16 vCPUs (AMD EPYC).", "r²SCAN single point, with a search for lower electronic states, in the DFT code, 2 runs (132 atoms): 56 to 67 s each on one H200.", "r²SCAN single point, with a search for lower electronic states, in the DFT code (132 atoms): 62 s on one H100.", "PBEsol single point, with a search for lower electronic states, in the DFT code (132 atoms): 26 s on one H100.", "RPBE single point, with a search for lower electronic states, in the DFT code (132 atoms): 33 s on one H100."]}